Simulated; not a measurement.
{"formula": "KCu(HSeO3)2Cl", "space_group": "P2/c", "property": "electric field gradients and quadrupole couplings", "method": {"name": "r²SCAN+U (U = 3 eV on Cu)", "program": "dft", "known_error": "In our tests on 74 crystals, none a known magnet or with a U, 83 quadrupole couplings lay typically 10% from the measured ones, but small ones can be far off, and in four salts with nearly degenerate d orbitals Fe's Mössbauer splittings were mostly 1.6 to 3 times too large."}, "notes": ["The gradients are for atoms at rest. Vzz is the tensor's principal value of largest size. A coupling is the size of eQVzz/h, for the isotope's tabulated quadrupole moment Q (Stone, IAEA, INDC(NDS)-0833, 2021). A site's number counts its element's sites in the structure's order.", "The gradients are those of the magnetic state, whose order, uneven filling of the orbitals or slight distortion can give a site a gradient or an asymmetry that the structure's symmetry forbids. Where it makes a site's atoms differ, the largest is given. An NQR line leaves out the hyperfine field of that order, which would split it.", "Our tests had no ²H. Where water or a CH₃, NH₃ or NH₄ group turns, a measured coupling is an average, and can be far smaller.", "The remaining notes are on the crystal's structure and ground state.", "In our tests on ten oxides and oxychlorides of divalent Cu, the gap in r²SCAN with a U missed measured ones by 0.4 eV on average, and was from 1.0 too narrow to 0.4 too wide.", "r²SCAN+U can choose the wrong magnetic order, or give one to a crystal that really has none."], "caution": "Some of these results are doubtful; see the notes after them.", "values": {"sites": {"K": {"Vzz_1e21_V_per_m2": -1.31, "asymmetry": 0.99, "isotope": "39K", "quadrupole_coupling_size_MHz": 1.92, "highest_NQR_line_MHz": 1.1}, "Cu": {"Vzz_1e21_V_per_m2": -17.8, "asymmetry": 0.6, "Vzz_axis": "along b", "isotope": "63Cu", "quadrupole_coupling_size_MHz": 94.9, "highest_NQR_line_MHz": 50.2}, "H": {"Vzz_1e21_V_per_m2": 2.7, "asymmetry": 0.14, "isotope": "2H", "quadrupole_coupling_size_MHz": 0.186, "highest_NQR_line_MHz": 0.146}, "Se": {"Vzz_1e21_V_per_m2": -38.5, "asymmetry": 0.28}, "Cl": {"Vzz_1e21_V_per_m2": 4.56, "asymmetry": 0.54, "isotope": "35Cl", "quadrupole_coupling_size_MHz": 9.0, "highest_NQR_line_MHz": 4.72}, "O1": {"Vzz_1e21_V_per_m2": 13.5, "asymmetry": 0.93, "isotope": "17O", "quadrupole_coupling_size_MHz": 8.33, "highest_NQR_line_MHz": 2.23}, "O2": {"Vzz_1e21_V_per_m2": 13.9, "asymmetry": 0.4, "isotope": "17O", "quadrupole_coupling_size_MHz": 8.62, "highest_NQR_line_MHz": 2.51}, "O3": {"Vzz_1e21_V_per_m2": 13.9, "asymmetry": 0.33, "isotope": "17O", "quadrupole_coupling_size_MHz": 8.59, "highest_NQR_line_MHz": 2.52}}}, "structure": {"cell": {"a": 6.254, "b": 5.872, "c": 10.516, "beta": 100.81}, "sites": [["K", "2e", 0, 0.163, 0.25], ["Cu", "2f", 0.5, 0.5058, 0.25], ["H", "4g", 0.0716, 0.3372, 0.594], ["Se", "4g", 0.297, 0.3024, 0.9812], ["Cl", "2f", 0.5, 0.9435, 0.25], ["O", "4g", 0.0332, 0.2062, 0.9157], ["O", "4g", 0.2374, 0.4436, 0.1125], ["O", "4g", 0.3173, 0.4727, 0.382]], "relaxed_in": "r²SCAN+U (U = 3 eV on Cu)", "starting_structure": "a calculated one from the Open Quantum Materials Database"}, "ground_state": {"method": "r²SCAN+U", "program": "dft", "energy_above_hull_meV_per_atom": 0, "magnetic_order": "antiferromagnetic"}, "notes_on_the_results": {"notes": ["By Löwdin's projections, Cu's d orbitals hold 9.25 electrons, and dxy + dx²−y² − (dxz + dyz)/2 − dz² is −0.66, with z along the axis of Vzz. These counts move charge from anions to cations, so they compare only between sites with like neighbours, and to about 0.03 electron. A positive imbalance makes Vzz more positive, but uneven p orbitals, which aren't counted, often outweigh it.", "Where the asymmetry is near 1, Vzz's sign and axis say little.", "The remaining notes are on the crystal's structure and ground state.", "The electrons with a U may settle in several states, and this is the lowest that a search found in this cell."]}, "run_times": {"this_property": ["r²SCAN+U single point with electric field gradients (26 atoms, 120 k-points, spin-polarised): 77 s on 16 vCPUs (Intel Xeon).", "r²SCAN+U single point (26 atoms, 120 k-points, spin-polarised): 2.1 min on 16 vCPUs (Intel Xeon).", "Together these used 55 vCPU-minutes."]}}